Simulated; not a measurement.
{"material": "amorphous SiO₂/largely crystalline HfO₂ with an oxide layer of 50% Li and 50% P", "family": "dipole layers between amorphous silica and largely crystalline hafnia", "design": {"dopant": "Li", "codopant": "P", "share": 50}, "added_cations_1e14_per_cm2": {"Li": 3.63, "P": 3.63}, "method": "Learned potentials made this structure. NEP89 quenched the two films, and PET-MAD relaxed them, and then, with every mass set to 25 u, melted the middle of the stack at 5000 K, held it at 3200 K for 4.5 ps, cooled it to 1400 K in 9 ps and then to 100 K, and relaxed it. r²SCAN at 500 eV (PAW, Γ point, dipole correction) then relaxed it for up to 12 steps, towards 0.12 eV/Å. Atoms tagged 0 stayed where the potentials put them, and those tagged 2 moved as one body. The undoped stacks' and crystalline oxides' values were calculated beforehand in the DFT code, with the same PAW files. A threshold shift is the vacuum step of a blank, which is the same stack with a layer of HfO₂, less this stack's. In trials with P alone, no chain of bonds joined the silica to the hafnia in 3 of 16 cells. The shift of such a cell is that of two separate faces with the oxide between them, and not of a bonded gate stack.", "check_against_measurements": "This method missed its check: for six elements, differences between mean shifts were 0.32 V off, where 0.25 was allowed and predicting no change gives 0.44. That supports a large change's direction, and not its size. The other quantities are unchecked. No measured shift was compared for Li. No measured shift was compared for P.", "limits": "There is no silicon channel, gate metal or fixed charge, and the layer was put at the interface by hand. The potentials have no explicit long-range electrostatics. PET-MAD's energies favour large dipoles more than r²SCAN's do, so it probably exaggerates differences between layers. The slab's free faces can set its gap. The melt's height is fixed by an assumed volume for each oxide, which the added thickness mostly repeats.", "note": "This is one small glass. Its step scatters from glass to glass by 0.6 to 1.2 V, depending on the layer, so only the mean of many is a prediction. A state's shares are as the DFT code divides it among the atoms, and another division would give other shares.", "zero_of_the_shifts": "The blank only adds HfO₂ to HfO₂, which should shift nothing, yet its vacuum step lies 0.26 ± 0.05 V from that of the stack with no layer, for an unknown cause. So the zero of these shifts is unsure by about that much, and those from the blank were mostly more negative than the measured ones.", "threshold_shift_of_all_cells_V": {"mean": -0.717, "standard_error": 0.1, "cells": 127, "mean_from_the_stack_with_no_layer": -0.445}, "r2SCAN": {"vacuum_step_hafnia_less_silica_eV": -4.267, "slab_gap_eV": 1.116, "highest_filled_state_shares": {"O": 0.93, "Si": 0.05, "Hf": 0.0, "Li": 0.02, "P": 0.0}, "lowest_empty_state_shares": {"O": 0.39, "Si": 0.0, "Hf": 0.61, "Li": 0.0, "P": 0.0}, "threshold_shift_V": 3.212, "largest_force_left_eV_per_angstrom": 0.067, "dopants": {"Li": {"effective_coordination_number": 2.82, "oxygen_bond_angstrom": 1.916, "share_of_its_oxygens_on_Si": 0.5, "share_of_its_oxygens_on_Hf": 0.25}, "P": {"effective_coordination_number": 3.79, "oxygen_bond_angstrom": 1.535, "share_of_its_oxygens_on_Si": 0.27, "share_of_its_oxygens_on_Hf": 0.4}}, "Si_O_Si_bridges": 44, "oxygens_on_one_Si": 9, "O_O_bonds": 0}, "structure_from_the_learned_potentials": {"cell_angstrom": [10.5, 10.5, 29.0], "elements": "O Si O O O Si Si Si Si O O Si O O Si O O Si O O O Si O O O O O Si Si Si O O O O O Si O Si O Si O O O Si Si O O O Si Si O O Si O Si O O O O O O Si O O Si O O O O O O Si Hf O O Hf O Hf O Hf O O Hf O Hf O O O O O Hf Hf Hf O O Hf O O O Hf O Hf O Hf O O O O Hf Hf Hf Hf O Hf O O O Hf O O O O O Hf O Hf O O O O Hf O O O O Hf O O O O O Hf O O Li O O O O Li O Li O P O P P O O O Li O P O", "tags": "00010110100001111010110111100011010001011100000110011110100001100101011122221121112222111111222122112222111122111222211221212211111221112122221111111111111111111111", "positions_angstrom": [[9.705, 2.914, 5.302], [5.353, 4.503, 6.713], [2.316, 9.972, 5.827], [6.152, 3.17, 10.504], [0.91, 6.389, 7.643], [0.024, 7.089, 11.119], [3.121, 10.288, 11.674], [0.956, 6.766, 6.044], [0.985, 8.433, 16.406], [6.154, 0.969, 7.909], [7.594, 1.298, 5.74], [10.492, 2.656, 8.453], [0.578, 3.699, 7.357], [7.333, 8.537, 9.96], [4.606, 2.414, 10.843], [1.281, 7.184, 10.0], [2.408, 10.324, 10.208], [9.18, 1.547, 6.079], [6.21, 8.835, 12.367], [6.654, 5.392, 6.334], [1.413, 3.719, 11.717], [0.928, 0.097, 13.976], [1.204, 1.643, 8.83], [10.077, 0.046, 13.088], [4.319, 1.987, 15.065], [4.169, 1.113, 11.788], [9.128, 3.317, 12.145], [7.882, 5.614, 7.339], [3.874, 9.891, 6.364], [2.011, 6.292, 8.828], [1.086, 9.382, 15.123], [6.628, 5.959, 10.212], [5.508, 2.968, 6.196], [9.634, 8.38, 11.696], [10.183, 0.298, 5.729], [0.75, 9.684, 6.292], [4.953, 0.424, 5.661], [7.794, 7.064, 9.629], [9.308, 1.839, 7.677], [2.624, 4.635, 11.141], [10.348, 10.498, 10.344], [3.914, 3.725, 11.413], [0.666, 5.363, 5.22], [6.073, 1.426, 6.343], [3.725, 6.947, 6.526], [9.153, 5.271, 6.495], [5.13, 4.514, 8.334], [2.345, 4.878, 9.551], [10.323, 3.974, 11.35], [10.303, 4.247, 6.036], [4.221, 5.457, 6.068], [10.1, 3.491, 9.777], [1.084, 0.092, 9.297], [5.565, 10.29, 10.129], [6.337, 4.51, 9.483], [3.804, 10.355, 7.928], [7.867, 3.594, 18.055], [2.442, 7.147, 5.59], [4.506, 8.368, 6.289], [0.769, 9.697, 7.926], [0.193, 8.203, 5.827], [6.705, 9.513, 11.076], [7.998, 0.076, 11.414], [7.91, 7.113, 7.99], [4.909, 0.551, 8.878], [10.29, 5.573, 11.8], [7.689, 4.542, 8.56], [4.202, 1.922, 9.37], [3.37, 6.848, 8.122], [2.132, 0.018, 12.913], [9.287, 6.705, 10.013], [9.529, 9.974, 11.654], [0.874, 6.66, 23.341], [0.866, 2.658, 21.773], [0.874, 5.183, 21.957], [4.372, 1.406, 23.353], [9.866, 1.551, 19.335], [2.768, 0.105, 18.443], [2.624, 5.509, 23.773], [0.97, 2.736, 19.518], [5.828, 0.403, 16.396], [7.633, 7.573, 15.607], [6.121, 4.069, 22.247], [6.124, 0.258, 23.78], [0.87, 1.403, 23.353], [7.87, 10.436, 21.959], [6.447, 5.459, 16.296], [2.63, 3.938, 20.134], [2.613, 9.167, 20.111], [3.407, 7.364, 13.879], [6.028, 4.737, 18.124], [4.16, 2.672, 19.703], [7.872, 6.659, 23.344], [4.369, 7.907, 21.766], [0.872, 10.438, 21.952], [9.374, 5.038, 18.311], [2.621, 2.7, 23.728], [7.867, 2.659, 21.768], [2.467, 1.367, 20.011], [2.452, 2.348, 15.868], [6.124, 7.949, 23.721], [7.871, 1.408, 23.352], [4.373, 10.434, 21.964], [2.622, 4.068, 22.252], [9.591, 3.95, 20.112], [1.095, 1.505, 14.766], [4.304, 3.68, 17.956], [0.812, 4.455, 18.169], [6.122, 9.321, 22.249], [9.621, 9.324, 22.238], [6.032, 10.105, 18.191], [2.578, 5.423, 17.562], [4.241, 9.008, 18.119], [4.373, 6.654, 23.348], [2.616, 7.952, 23.718], [9.614, 2.704, 23.729], [7.868, 7.909, 21.758], [0.864, 8.051, 19.64], [7.429, 6.001, 19.027], [9.623, 5.514, 23.771], [4.371, 5.183, 21.958], [6.065, 3.591, 20.021], [9.622, 7.954, 23.708], [4.132, 7.704, 19.591], [4.369, 2.655, 21.768], [2.621, 9.32, 22.244], [3.094, 6.083, 11.751], [2.492, 4.3, 15.988], [4.571, 6.18, 18.373], [6.132, 8.675, 19.94], [8.012, 7.767, 19.679], [9.623, 0.26, 23.769], [6.122, 5.508, 23.772], [9.576, 9.115, 20.104], [1.772, 1.893, 17.74], [8.084, 2.422, 19.672], [2.617, 0.257, 23.772], [9.851, 6.773, 19.216], [7.872, 5.186, 21.956], [0.874, 7.908, 21.755], [6.119, 2.7, 23.722], [9.62, 4.071, 22.252], [4.67, 0.899, 18.897], [9.879, 8.003, 16.566], [7.972, 2.122, 11.412], [7.81, 8.72, 17.807], [7.386, 0.673, 19.123], [1.245, 7.564, 12.465], [4.591, 10.006, 14.406], [5.041, 8.403, 13.617], [3.466, 8.651, 11.756], [9.231, 10.465, 18.738], [1.174, 9.258, 17.882], [8.491, 8.665, 16.339], [8.522, 10.009, 15.783], [4.58, 0.51, 15.467], [2.765, 7.422, 12.545], [8.931, 5.553, 16.405], [1.804, 7.064, 16.65], [2.307, 6.711, 19.37], [8.481, 5.02, 12.634], [3.306, 0.366, 16.444], [7.705, 5.93, 15.546], [7.746, 5.556, 14.139]]}, "structure_after_r2SCAN": {"cell_angstrom": [10.5, 10.5, 29.0], "elements": "O Si O O O Si Si Si Si O O Si O O Si O O Si O O O Si O O O O O Si Si Si O O O O O Si O Si O Si O O O Si Si O O O Si Si O O Si O Si O O O O O O Si O O Si O O O O O O Si Hf O O Hf O Hf O Hf O O Hf O Hf O O O O O Hf Hf Hf O O Hf O O O Hf O Hf O Hf O O O O Hf Hf Hf Hf O Hf O O O Hf O O O O O Hf O Hf O O O O Hf O O O O Hf O O O O O Hf O O Li O O O O Li O Li O P O P P O O O Li O P O", "tags": "00010110100001111010110111100011010001011100000110011110100001100101011122221121112222111111222122112222111122111222211221212211111221112122221111111111111111111111", "positions_angstrom": [[9.705, 2.914, 5.302], [5.353, 4.503, 6.713], [2.316, 9.972, 5.827], [6.147, 3.173, 10.501], [0.91, 6.389, 7.643], [-0.01, 7.134, 11.091], [3.05, 10.396, 11.645], [0.956, 6.766, 6.044], [0.582, 8.95, 16.201], [6.154, 0.969, 7.909], [7.594, 1.298, 5.74], [10.492, 2.656, 8.453], [0.578, 3.699, 7.357], [7.217, 8.478, 10.035], [4.592, 2.467, 10.813], [1.269, 7.195, 10.007], [2.38, 10.293, 10.176], [9.18, 1.547, 6.079], [6.175, 9.038, 12.479], [6.654, 5.392, 6.334], [1.406, 3.782, 11.772], [0.7, 0.465, 13.723], [1.204, 1.643, 8.83], [9.85, 0.267, 12.897], [3.878, 2.458, 14.626], [4.13, 1.182, 11.765], [9.098, 3.408, 12.159], [7.882, 5.614, 7.339], [3.874, 9.891, 6.364], [2.011, 6.292, 8.828], [0.84, 9.822, 14.922], [6.609, 5.936, 10.219], [5.508, 2.968, 6.196], [9.622, 8.457, 11.66], [10.183, 0.298, 5.729], [0.75, 9.684, 6.292], [4.953, 0.424, 5.661], [7.748, 7.054, 9.624], [9.308, 1.839, 7.677], [2.618, 4.698, 11.183], [10.293, 10.533, 10.243], [3.92, 3.789, 11.403], [0.666, 5.363, 5.22], [6.073, 1.426, 6.343], [3.725, 6.947, 6.526], [9.153, 5.271, 6.495], [5.13, 4.514, 8.334], [2.347, 4.906, 9.595], [10.315, 4.024, 11.355], [10.303, 4.247, 6.036], [4.221, 5.457, 6.068], [10.122, 3.492, 9.798], [1.074, 0.095, 9.256], [5.464, 10.251, 10.138], [6.332, 4.503, 9.467], [3.804, 10.355, 7.928], [7.472, 4.231, 17.772], [2.442, 7.147, 5.59], [4.506, 8.368, 6.289], [0.769, 9.697, 7.926], [0.193, 8.203, 5.827], [6.619, 9.537, 11.087], [7.907, 0.123, 11.24], [7.91, 7.113, 7.99], [4.909, 0.551, 8.878], [10.291, 5.629, 11.809], [7.689, 4.542, 8.56], [4.197, 1.936, 9.355], [3.37, 6.848, 8.122], [1.946, 0.302, 12.75], [9.241, 6.719, 10.035], [9.42, 10.032, 11.498], [0.458, 7.316, 23.04], [0.45, 3.314, 21.472], [0.458, 5.839, 21.656], [3.956, 2.062, 23.052], [9.452, 2.174, 19.078], [2.364, 0.737, 18.161], [2.208, 6.165, 23.472], [0.559, 3.343, 19.206], [5.441, 1.114, 16.119], [7.282, 8.136, 15.267], [5.705, 4.725, 21.946], [5.708, 0.913, 23.478], [0.454, 2.058, 23.051], [7.454, 11.092, 21.657], [6.109, 6.054, 15.967], [2.23, 4.585, 19.82], [2.202, 9.815, 19.831], [3.292, 7.451, 13.98], [5.654, 5.394, 17.794], [3.768, 3.317, 19.395], [7.456, 7.314, 23.042], [3.953, 8.562, 21.464], [0.456, 11.094, 21.65], [8.975, 5.673, 18.024], [2.205, 3.355, 23.426], [7.451, 3.315, 21.466], [2.068, 2.02, 19.726], [2.056, 2.882, 15.509], [5.708, 8.605, 23.42], [7.455, 2.063, 23.05], [3.957, 11.09, 21.663], [2.206, 4.723, 21.95], [9.165, 4.582, 19.835], [0.76, 1.915, 14.464], [3.914, 4.328, 17.652], [0.394, 5.049, 17.928], [5.706, 9.977, 21.948], [9.205, 9.979, 21.936], [5.623, 10.751, 17.869], [2.197, 5.928, 17.331], [3.842, 9.64, 17.828], [3.957, 7.31, 23.047], [2.2, 8.608, 23.417], [9.198, 3.359, 23.428], [7.452, 8.565, 21.457], [0.479, 8.64, 19.342], [7.033, 6.643, 18.73], [9.207, 6.17, 23.47], [3.955, 5.838, 21.657], [5.66, 4.242, 19.734], [9.206, 8.61, 23.407], [3.741, 8.347, 19.295], [3.953, 3.311, 21.467], [2.205, 9.976, 21.942], [3.053, 6.148, 11.846], [2.029, 4.831, 15.763], [4.219, 6.818, 18.118], [5.73, 9.351, 19.672], [7.604, 8.42, 19.367], [9.207, 0.915, 23.468], [5.706, 6.163, 23.47], [9.172, 9.754, 19.802], [1.357, 2.48, 17.434], [7.671, 3.063, 19.374], [2.201, 0.913, 23.471], [9.439, 7.395, 18.96], [7.456, 5.842, 21.654], [0.458, 8.564, 21.453], [5.703, 3.356, 23.421], [9.204, 4.727, 21.951], [4.263, 1.534, 18.622], [9.455, 8.633, 16.347], [7.94, 2.18, 11.4], [7.338, 9.31, 17.478], [6.986, 1.323, 18.786], [1.182, 7.637, 12.49], [4.254, 10.377, 14.304], [4.802, 8.728, 13.546], [3.4, 8.774, 11.92], [8.821, 11.114, 18.404], [0.788, 9.848, 17.628], [8.07, 9.259, 16.019], [8.086, 10.604, 15.475], [4.2, 1.046, 15.173], [2.686, 7.492, 12.623], [8.583, 6.17, 16.127], [1.319, 7.564, 16.529], [1.944, 7.328, 19.161], [8.449, 5.15, 12.553], [2.942, 0.993, 16.192], [7.382, 6.5, 15.209], [7.49, 6.052, 13.829]]}, "run_times": ["melt and quench of 2 cells with the learned potential PET-MAD, 64 runs (164 atoms): 2,331 to 5,961 s each on 4 vCPUs (AMD EPYC, Intel Xeon).", "r²SCAN relaxation, 128 runs (164 atoms): 110 to 1,378 s each on 16 vCPUs (AMD EPYC, Intel Xeon).", "HSE06 single point, 4 runs (164 atoms): 411 to 694 s each on 16 vCPUs (AMD EPYC, Intel Xeon)."]}